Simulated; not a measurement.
{"formula": "PdAu2Zn6", "space_group": "Immm", "property": "optical response and colour of a metal", "method": {"name": "r²SCAN", "program": "dft", "known_error": "In our tests on 21 metals, its reflectance near 633 nm missed the measured one by 4 percentage points in the median, but by 19 to 28 in copper, TiN and AuAl₂, and in an earlier test by 38 in VN."}, "notes": ["The spectrum is that of independent particles, without local fields or spin–orbit coupling. The free electrons' damping isn't calculated, but taken as 0.1 eV. The transitions between bands are smeared by 0.1 eV, and their lifetimes, which would smooth peaks and dips, are left out.", "A reflectance is a flat surface's at normal incidence, and the colour is that of its mirror reflection in daylight. They and ε are means over polarisations. The film is free-standing and has that mean ε, and the sunlight is AM1.5G. The sphere is far smaller than the wavelength, and a value for a range is a mean over photon energy.", "r²SCAN puts the filled d bands of Au too high, so any transitions from them begin too low, in a true metal by some tenths of an eV.", "The lowest plasmon is taken as the first energy at which ε₁ rises through zero with an ε₂ under 2, or under 5 if that zero is sharp. The strongest peak of energy loss can lie far higher. Over 8 eV ε₁ often grazes zero, so the plasmon can be many eV wide, and another zero could have counted. Its energy hasn't been tested against measurement."], "values": {"unscreened_plasma_energy_of_free_electrons_eV": 7.47, "least_unscreened_plasma_energy_over_polarisations_eV": 6.36, "polarisation_of_plasmon_and_onset": "along a", "lowest_plasmon_eV": 10.67, "interband_onset_eV": null, "reflectance_percent": {"450 nm": 66, "550 nm": 79, "633 nm": 82, "650 nm": 83}, "permittivity_at_633_nm": {"ε1": -19, "ε2": 11}, "interband_ε2": {"0.5 eV": 68, "0.75 eV": 49, "1 eV": 41, "1.25 eV": 29, "1.5 eV": 19, "2 eV": 9.7, "3 eV": 6.5, "5 eV": 4.8}, "plasmonic_quality_−ε1/ε2_at_633_nm": 1.8, "colour_CIELAB": {"L*": 91, "a*": -1, "b*": 10, "C*": 10}, "sunlight_absorbed_by_an_opaque_piece_percent": 20, "daylight_through_a_10_nm_film_percent": 32, "width_of_hyperbolic_range_eV": 0.0, "absorption_of_a_small_sphere_in_water_um2_per_um3": {"400 to 700 nm": 21, "700 to 1350 nm": 1.9}, "mean_interband_ε2_from_800_to_2500_nm": 39}, "structure": {"cell": {"a": 4.396, "b": 7.121, "c": 9.311}, "sites": [["Pd", "2a", 0, 0, 0], ["Au", "4i", 0, 0, 0.3241], ["Zn", "4h", 0, 0.3057, 0.5], ["Zn", "8l", 0, 0.3027, 0.1579]], "relaxed_in": "r²SCAN", "starting_structure": "a calculated one from the Alexandria database"}, "ground_state": {"method": "r²SCAN", "program": "dft", "energy_above_hull_meV_per_atom": 72, "magnetic_order": "none"}, "notes_on_the_results": {"notes": ["The free electrons' plasma energy is 7.47 eV (8.4 along a, 7.5 along b and 6.4 along c). The plasmon is given for light polarised along a, where the crystal conducts best. That polarisation's ε₁ first rises through zero at 8.93 eV, but with an ε₂ of 2.1 that is too damped to count as a plasmon. With such a loss a zero counts only if its width is under a fifth of its energy, and this one's width is 3.47 eV. The lowest zero that is sharp, or has little loss, is the plasmon at 10.67 eV.", "For light polarised along a, the ε₂ of the transitions between bands is already over 1 at 0.3 eV, the lowest energy that is looked at, so no onset is given. A clear window, in which it stays under 1 just above the plasmon, is looked for only where the plasmon lies under 5 eV.", "At 633 nm, by axis, ε is −21 + 6.6i along a, −22 + 10i along b and −16 + 15i along c. Depending on the polarisation, it reflects 88% along a, 84% along b and 74% along c, a contrast of 15 points by the unrounded values.", "The absorption of a small sphere of it in water has no strong, clear peak between 0.5 and 5 eV, but rises to 110 μm² per μm³ by 5 eV. The sphere's plasmon needs ε₁ near −3.5 and a small ε₂.", "The remaining notes are on the crystal's structure and ground state.", "The crystal's relaxation began in space group C2/m with 9 atoms in the primitive cell, and ended within 0.03 Å of the higher symmetry of space group Immm.", "Another structure of this formula, one from Alexandria in space group C2/m, lies 63 meV per atom below the crystal."]}, "run_times": {"this_property": ["r²SCAN single point with independent-particle optics (9 atoms, 432 k-points, 49 empty bands, k·p interpolation between the k-points): 17 min on 16 vCPUs (Intel Xeon)."]}}